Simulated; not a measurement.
{"formula": "LiMnSb", "space_group": "P4/nmm", "property": "relaxed structure and formation energy", "method": {"name": "r²SCAN", "program": "dft", "known_error": "On compounds other than oxides and halides in our tests, it missed measured formation enthalpies by 0.06 eV per atom and volumes by 1.6% on average. Its competing phases and elements may have used one too. Put on one zero, their energies agreed within 0.13 meV per atom in nine of ten, but about one magnetic run in fifty ended in another state."}, "notes": ["A learned potential took the relaxation's first steps, and DFT finished it. No distortion of lower symmetry was looked for, except any that an order of spins or orbitals brings, so the crystal may be unstable against one.", "The values with spin–orbit coupling rest on a further run, with no atom moved and the spins started along c. All the others leave it out.", "The hull is built from a list of measured and predicted phases of these elements, in the same method. Most of those were relaxed by a learned potential and then loosely by DFT, which in a few left the potential's cell as it was.", "In our tests the cohesive energies of 22 transition metals missed by 0.4 eV per atom on average, and a compound carries its elements' errors in proportion.", "The relaxed crystal is itself among the listed phases, one from the Materials Project.", "Its gap is called direct or indirect in the zone of the magnetic cell, which is twice as large as the crystal's primitive cell and folds its bands.", "r²SCAN can choose the wrong magnetic order, or give one to a crystal that really has none."], "caution": "Some of these results are doubtful; see the notes after them.", "structure": {"origin_choice": 2, "cell": {"a": 4.522, "c": 6.615}, "sites": [["Li", "2a", 0.75, 0.25, 0], ["Mn", "2b", 0.75, 0.25, 0.5], ["Sb", "2c", 0.25, 0.25, 0.2597]], "relaxed_in": "r²SCAN", "before_relaxation": {"source": "a calculated one from the Materials Project", "space_group": "P4/nmm", "origin_choice": 2, "cell": {"a": 4.494, "c": 6.613}, "sites": [["Li", "2a", 0.75, 0.25, 0], ["Mn", "2b", 0.75, 0.25, 0.5], ["Sb", "2c", 0.25, 0.25, 0.2632]]}}, "values": {"formation_energy_eV_per_atom": -0.496, "energy_above_hull_meV_per_atom": 20, "cohesive_energy_eV_per_atom": 2.95, "band_gap_eV": 0.83, "gap_is_direct": false, "least_direct_gap_eV": 1.4, "density_g_per_cm3": 4.51, "volume_Å3_per_atom": 22.54, "magnetic_order": "antiferromagnetic", "kind_of_order_is_decided_in_this_method": true, "net_moment_μB_per_formula_unit": 0.0, "formation_energy_with_spin_orbit_eV_per_atom": -0.495, "band_gap_with_spin_orbit_eV": 0.73, "dimensions_of_bonding": 3, "is_polar": false, "nearest_neighbours_Å": {"Mn–Sb": 2.76, "Li–Sb": 2.84}, "neighbours": {"Li": "4 Sb at 2.84 Å, 4 Li at 3.20 Å and 2 Mn at 3.31 Å", "Mn": "4 Sb at 2.76 Å, 4 Mn at 3.20 Å and 2 Li at 3.31 Å", "Sb": "4 Mn at 2.76 Å and 4 Li at 2.84 Å"}, "lowest_mixture_of_other_formulas": [{"formula": "Li3Sb", "space_group": "P6_3/mmc", "share_of_atoms": 0.444, "formation_energy_eV_per_atom": -0.742, "structure_is_from": "the Materials Project"}, {"formula": "Mn2Sb", "space_group": "P4/nmm", "share_of_atoms": 0.333, "formation_energy_eV_per_atom": -0.169, "structure_is_from": "the Materials Project"}, {"formula": "MnSb", "space_group": "P6_3/mmc", "share_of_atoms": 0.222, "formation_energy_eV_per_atom": -0.235, "structure_is_from": "the Materials Project"}], "energy_above_that_mixture_meV_per_atom": -57}, "notes_on_the_results": {"notes": ["The formation energy is relative to bcc Li, antiferromagnetic δ-Mn (lower in r²SCAN than its usual form) and rhombohedral Sb.", "The crystal lies 20 meV per atom above another structure of this formula, one from our own calculations in space group P4/nmm too but with its atoms arranged differently. That structure has a formation energy of −0.515 eV per atom and 20.9 Å³ per atom, and is listed with 6 atoms in its primitive cell. On its own mesh of k-points, that structure's gap is 0.6 eV in r²SCAN (a full calculation may find another magnetic order, and a gap that differs by about 1 eV).", "Without a U, the gap in r²SCAN of a compound with moments on an open d shell can be several times too narrow."]}, "run_times": {"relaxation_and_ground_state": ["r²SCAN single point, 8 runs (spin-polarised): from 7 s (6 atoms, 64 k-points) to 22 s (6 atoms, 640 k-points) on 4 vCPUs (AMD EPYC), summing to 1.9 min.", "r²SCAN single point, 4 runs (12 atoms, spin-polarised, light settings): from 6 s (144 k-points) to 8 s (150 k-points) on 16 vCPUs, summing to 30 s.", "r²SCAN relaxation, 2 runs (spin-polarised, 6 steps): 9 s (6 atoms, 256 k-points) and 10 s (12 atoms, 100 k-points) on 16 vCPUs (AMD EPYC).", "r²SCAN single point with band energies (12 atoms, 128 k-points, bands at 69 k-points, spin-polarised): 13 s on 16 vCPUs (AMD EPYC).", "r²SCAN single point with band energies, 2 runs (12 atoms, spin-polarised): 15 s (50 k-points, bands at 11 k-points) and 16 s (128 k-points, bands at 6 k-points) on 4 vCPUs (AMD EPYC).", "r²SCAN+SOC single point with band energies (12 atoms, 50 k-points, bands at 11 k-points): 65 s on 16 vCPUs (AMD EPYC).", "Together these used 44 vCPU-minutes."]}}